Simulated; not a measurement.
{"formula": "Ba6Mg5In", "space_group": "Immm", "property": "optical response and colour of a metal", "method": {"name": "r²SCAN", "program": "dft", "known_error": "In our tests on 21 metals, its reflectance near 633 nm missed the measured one by 4 percentage points in the median, but by 19 to 28 in copper, TiN and AuAl₂, and in an earlier test by 38 in VN."}, "notes": ["The spectrum is that of independent particles, without local fields or spin–orbit coupling. The free electrons' damping isn't calculated, but taken as 0.1 eV. The transitions between bands are smeared by 0.1 eV, and their lifetimes, which would smooth peaks and dips, are left out.", "A reflectance is a flat surface's at normal incidence, and the colour is that of its mirror reflection in daylight. They and ε are means over polarisations. The film is free-standing and has that mean ε, and the sunlight is AM1.5G. The sphere is far smaller than the wavelength, and a value for a range is a mean over photon energy.", "The lowest plasmon is taken as the first energy at which ε₁ rises through zero with an ε₂ under 2, or under 5 if that zero is sharp. The strongest peak of energy loss can lie far higher. Over 8 eV ε₁ often grazes zero, so the plasmon can be many eV wide, and another zero could have counted. Its energy hasn't been tested against measurement."], "structure": {"cell": {"a": 6.152, "b": 8.705, "c": 18.477}, "sites": [["Ba", "4g", 0, 0.2591, 0], ["Ba", "8l", 0, 0.2449, 0.3368], ["Mg", "2b", 0, 0.5, 0.5], ["Mg", "4i", 0, 0, 0.1664], ["Mg", "4j", 0.5, 0, 0.3278], ["In", "2c", 0.5, 0.5, 0]], "relaxed_in": "r²SCAN", "starting_structure": "a calculated one from the Alexandria database"}, "values": {"unscreened_plasma_energy_of_free_electrons_eV": 2.81, "least_unscreened_plasma_energy_over_polarisations_eV": 2.51, "polarisation_of_plasmon_and_onset": "along c", "lowest_plasmon_eV": 8.51, "interband_onset_eV": null, "reflectance_percent": {"450 nm": 50, "550 nm": 57, "633 nm": 54, "650 nm": 52}, "permittivity_at_633_nm": {"ε1": -3.4, "ε2": 15}, "interband_ε2": {"0.5 eV": 57, "0.75 eV": 33, "1 eV": 19, "1.25 eV": 12, "1.5 eV": 12, "2 eV": 14, "3 eV": 6.4, "5 eV": 2.2}, "plasmonic_quality_−ε1/ε2_at_633_nm": 0.24, "colour_CIELAB": {"L*": 79, "a*": -1, "b*": 4, "C*": 4}, "sunlight_absorbed_by_an_opaque_piece_percent": 41, "daylight_through_a_10_nm_film_percent": 37, "width_of_hyperbolic_range_eV": 0.0, "absorption_of_a_small_sphere_in_water_um2_per_um3": {"400 to 700 nm": 30, "700 to 1350 nm": 9.8}, "mean_interband_ε2_from_800_to_2500_nm": 24}, "ground_state": {"method": "r²SCAN", "program": "dft", "energy_above_hull_meV_per_atom": 40, "magnetic_order": "none"}, "notes_on_the_results": {"notes": ["The free electrons' plasma energy is 2.81 eV (2.9 along a, 2.5 along b and 2.9 along c). The plasmon is given for light polarised along c, where the crystal conducts best. With the transitions between bands, the lowest plasmon lies at 8.51 eV, where that polarisation's ε₁ rises through zero and ε₂, with the free electrons' part, is 0.36.", "For light polarised along c, the ε₂ of the transitions between bands is already over 1 at 0.3 eV, the lowest energy that is looked at, so no onset is given. A clear window, in which it stays under 1 just above the plasmon, is looked for only where the plasmon lies under 5 eV.", "At 633 nm, depending on the polarisation, it reflects 53% along a, 55% along b and 54% along c, a contrast of 2 points.", "The absorption of a small sphere of it in water has no strong, clear peak between 0.5 and 5 eV, but rises to 167 μm² per μm³ by 5 eV. The sphere's plasmon needs ε₁ near −3.5 and a small ε₂."]}, "run_times": {"this_property": ["r²SCAN single point with independent-particle optics (12 atoms, 135 k-points, 222 bands, k·p interpolation between the k-points): 3.8 min on 4 vCPUs (AMD EPYC)."]}}